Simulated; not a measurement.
{"material": "amorphous Hf₃₇La₃₁Al₂₅Zr₇ oxide", "nominal_atomic_percent": {"Al": 9.19, "Hf": 13.6, "La": 11.4, "O": 63.24, "Zr": 2.57}, "how_its_cells_were_made": "The learned potential PET-MAD-S 1.6 cooled 6 melts of about 99 atoms (starting temperature 4400 to 4500 K) at 96 to 99 K/ps, with its pressure corrected to DFT's, to 45% of their starting temperature, and then to 300 K in a few ps. VASP, in r²SCAN+rVV10 without spin, then relaxed each glass's atoms and volume at 0 K. Springs kept the hot anions from pairing. So fast a quench leaves more disorder than a real glass has, and the composition may really crystallise or unmix.", "cell": "Number 2 of 6. One cell's values scatter about the glass's.", "atoms_in_the_cell": {"Al": 9, "Hf": 14, "La": 11, "O": 62, "Zr": 2}, "structure": {"method": "A learned potential's quench, last relaxed in r²SCAN+rVV10 by our DFT code.", "cubic_cell_side_angstrom": 10.866, "positions_angstrom": {"Al": [[5.58, 5.82, 2.56], [7.2, 5.94, 5.07], [4.07, 10.0, 9.77], [6.94, 1.4, 7.76], [10.06, 4.87, 5.09], [0.42, 3.69, 2.53], [7.91, 10.77, 10.34], [9.23, 1.8, 5.53], [1.43, 0.22, 5.34]], "Hf": [[2.64, 5.45, 4.36], [0.97, 9.37, 10.81], [0.77, 8.31, 2.91], [10.7, 0.67, 2.49], [9.01, 8.2, 8.66], [5.61, 9.05, 3.92], [10.33, 0.29, 8.05], [8.41, 4.16, 1.92], [3.32, 6.59, 9.38], [3.4, 4.11, 1.21], [6.73, 5.81, 10.67], [7.51, 0.91, 3.03], [2.61, 1.62, 9.98], [10.51, 2.39, 10.61]], "La": [[1.29, 7.79, 6.98], [6.02, 2.24, 0.13], [3.29, 0.49, 2.59], [5.42, 2.93, 4.4], [8.48, 4.63, 7.91], [8.49, 8.26, 1.66], [5.68, 7.85, 7.34], [8.78, 9.12, 5.29], [0.39, 5.73, 10.39], [1.26, 3.41, 7.17], [4.69, 3.88, 7.8]], "O": [[4.26, 4.8, 3.25], [4.78, 9.52, 5.6], [2.04, 10.06, 6.62], [8.12, 9.02, 10.32], [7.72, 8.9, 7.38], [10.35, 4.09, 1.04], [0.13, 1.13, 6.15], [6.74, 7.65, 5.04], [3.31, 4.16, 5.79], [8.42, 6.04, 1.11], [8.84, 5.96, 5.7], [7.47, 9.64, 3.39], [10.42, 9.6, 9.43], [5.56, 1.53, 6.62], [10.28, 6.67, 8.33], [4.09, 2.47, 2.07], [5.2, 5.8, 9.22], [3.45, 7.21, 7.46], [9.82, 3.43, 6.13], [2.96, 1.05, 5.01], [8.58, 0.97, 7.05], [7.72, 4.0, 10.78], [4.69, 9.93, 8.17], [5.63, 0.63, 3.69], [1.97, 7.37, 4.23], [0.97, 0.74, 0.61], [4.18, 0.55, 10.84], [5.43, 4.74, 1.05], [4.36, 8.34, 10.28], [7.68, 6.63, 9.04], [0.74, 1.61, 8.92], [4.67, 7.25, 3.29], [1.67, 3.19, 0.23], [7.04, 5.27, 3.43], [6.09, 7.14, 1.26], [2.3, 9.07, 1.58], [4.79, 9.6, 2.17], [7.7, 2.27, 4.72], [6.7, 0.53, 9.26], [6.94, 2.76, 2.3], [10.41, 9.74, 1.62], [2.33, 10.34, 9.64], [9.36, 0.54, 4.1], [0.23, 7.49, 1.09], [9.88, 4.3, 3.46], [6.83, 3.06, 8.37], [3.16, 1.86, 8.0], [1.04, 10.25, 3.81], [7.38, 0.28, 1.09], [1.8, 4.74, 2.66], [1.02, 2.15, 3.09], [2.23, 5.04, 8.72], [6.25, 5.12, 6.29], [10.31, 3.82, 9.16], [3.1, 6.14, 0.59], [9.25, 0.98, 9.77], [0.86, 5.24, 5.5], [1.65, 7.75, 9.6], [9.89, 7.9, 3.71], [4.02, 3.2, 10.22], [10.28, 9.3, 7.04], [9.41, 1.95, 1.66]], "Zr": [[4.03, 7.95, 1.39], [3.95, 0.22, 6.7]]}}, "density": {"method": "The volume that VASP's r²SCAN+rVV10 gave after the learned potential's quench.", "known_error": "It was 4% from the measured density (root mean square) in 45 oxide glasses and dense films.", "g_per_cm3": 7.05}, "thermal_conductivity": {"method": "Calculated by the harmonic theory of Allen and Feldman, in r²SCAN+rVV10 without spin, by our plane-wave PAW DFT code. That relaxed the cell's atoms again at its volume, to 0.003 eV/Å, and found its force constants by perturbation theory, at 500 eV and Γ. They were interpolated to 4×4×4 wavevectors, with the long-ranged forces of the Born charges. A mode's diffusivity sums its couplings to the others by the heat flux, and we gave that sum's delta function a Gaussian's standard deviation of 1.1 meV, which is four spacings of the lower half of the modes. The modes have Bose–Einstein statistics, and the structure is frozen at every temperature. Anharmonicity, the long free paths of sound waves, any electrons' heat and a film's interfaces are left out.", "known_error": "It usually reads low, and it failed its check on films. For about 55 bulk oxide glasses at room temperature, it gave a median 0.8 of the measured value, and 0.65 to 1.1 for eight in ten. About a quarter of those were measured as diffusivities, which we multiplied by our own heat capacities. For 19 oxide and nitride films the median was 0.8 too, but that range was 0.5 to 1.6, and it predicted the changes between one laboratory's films no better than assuming none. In–Zn and In–Ga–Zn oxides read 0.45 to 0.75, and no oxide of Hf or Zr could be checked. Other temperatures are nearly unchecked, and the cold values can be much lower still, as Si₃N₄'s was at 100 K.", "at_300_k_w_per_m_k": 0.811, "along_x_y_and_z_at_300_k_w_per_m_k": [0.867, 0.794, 0.772], "by_temperature_w_per_m_k": {"100 K": 0.388, "150 K": 0.547, "200 K": 0.665, "250 K": 0.75, "300 K": 0.811, "400 K": 0.886, "500 K": 0.928, "600 K": 0.953}}, "dielectric_response": {"method": "Perturbation theory in r²SCAN+rVV10 by our DFT code, on a shifted 2×2×2 mesh, with the ions' part from the harmonic modes at Γ. One soft mode can dominate that part in a cell.", "known_error": "These weren't themselves checked against measurements. In 356 oxide cells both constants were a median 2% above those of a method in VASP, whose static constant erred by about 25% against measured oxides. That one was 1.6 to 1.8 times too high for five of nine films with much La or Zr, and only 0.4 to 0.6 of the four highest measured constants, those of Nb₂O₅, SrTa₂O₆, LaLuO₃ and a bismuth borate.", "electronic_dielectric_constant": 4.06, "static_dielectric_constant": 20.1, "mean_born_charges_e": {"Al": 2.83, "Hf": 4.75, "La": 4.18, "O": -2.39, "Zr": 5.21}}, "run_times": ["r²SCAN+rVV10 relaxation, perturbation theory with a field and Allen–Feldman sums in our DFT code (98 atoms): 645 s on 16 vCPUs (AMD EPYC)."]}